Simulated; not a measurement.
{"formula": "Ta4Ga2CN", "space_group": "P-3m1", "property": "electric field gradients and quadrupole couplings", "method": {"name": "r²SCAN", "program": "dft", "known_error": "In our tests on 74 crystals, 83 quadrupole couplings of various elements lay typically 10% from the measured ones, and within 25% four times in five, though small ones can be far off."}, "notes": ["The gradients are for atoms at rest. Vzz is the tensor's principal value of largest size. A coupling is the size of eQVzz/h, for the isotope's tabulated quadrupole moment Q (Stone, IAEA, INDC(NDS)-0833, 2021). A site's number counts its element's sites in the structure's order.", "Spin–orbit coupling is left out, which can move the gradients at and beside Ta. In our tests it moved some heavy elements' by next to nothing, and Bi's in Bi₂Se₃ by over half."], "caution": "Some of these results are doubtful; see the notes after them.", "structure": {"cell": {"a": 3.025, "c": 14.012}, "sites": [["Ta", "2d", "1/3", "2/3", 0.0905], ["Ta", "2d", "1/3", "2/3", 0.4029], ["Ga", "2d", "1/3", "2/3", 0.7526], ["C", "1a", 0, 0, 0], ["N", "1b", 0, 0, 0.5]], "relaxed_in": "r²SCAN", "starting_structure": "a calculated one from the Open Quantum Materials Database"}, "values": {"sites": {"Ta1": {"Vzz_1e21_V_per_m2": 13.9, "asymmetry": 0.0, "isotope": "181Ta", "quadrupole_coupling_size_MHz": 1064, "highest_NQR_line_MHz": 228}, "Ta2": {"Vzz_1e21_V_per_m2": 11.2, "asymmetry": 0.0, "isotope": "181Ta", "quadrupole_coupling_size_MHz": 855, "highest_NQR_line_MHz": 183}, "Ga": {"Vzz_1e21_V_per_m2": -12.8, "asymmetry": 0.0, "Vzz_axis": "along c", "isotope": "69Ga", "quadrupole_coupling_size_MHz": 53.1, "highest_NQR_line_MHz": 26.5}, "C": {"Vzz_1e21_V_per_m2": 0.42, "asymmetry": 0.0}, "N": {"Vzz_1e21_V_per_m2": -0.31, "asymmetry": 0.0, "isotope": "14N", "quadrupole_coupling_size_MHz": 0.151, "highest_NQR_line_MHz": 0.113}}}, "ground_state": {"method": "r²SCAN", "program": "dft", "energy_above_hull_meV_per_atom": 89, "magnetic_order": "none"}, "notes_on_the_results": {"notes": ["By Löwdin's projections, Ga's p orbital along the axis of Vzz holds 1.00 electrons, and the two across it 0.66 each on average. These counts move charge from anions to cations, so they compare only between sites with like neighbours, and to about 0.03 electron. In our tests such counts followed large changes of a gradient, but not always those of about 10%.", "At Ta1, Ta2, C and N, a coarser mesh of k-points may change the gradient by up to a quarter, or by 0.04 × 10²¹ V/m² where it is small."]}, "run_times": {"this_property": ["r²SCAN single point with electric field gradients (8 atoms, 4,374 k-points): 14 s on 16 vCPUs (AMD EPYC).", "r²SCAN single point with electric field gradients (8 atoms, 1,764 k-points): 13 s on 4 vCPUs (AMD EPYC).", "r²SCAN single point (8 atoms, 972 k-points): 19 s on 4 vCPUs (AMD EPYC).", "Together these used 5.9 vCPU-minutes."]}}